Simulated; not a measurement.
{"formula": "MnSe2", "space_group": "P-3m1", "property": "optical response and colour of a metal", "method": {"name": "r²SCAN+rVV10", "program": "dft", "known_error": "In our tests on 21 metals, its reflectance near 633 nm missed the measured one by 4 percentage points in the median, but by 19 to 28 in copper, TiN and AuAl₂, and in an earlier test by 38 in VN."}, "notes": ["The spectrum is that of independent particles, without local fields or spin–orbit coupling. The free electrons' damping isn't calculated, but taken as 0.1 eV. The transitions between bands are smeared by 0.1 eV, and their lifetimes, which would smooth peaks and dips, are left out.", "A reflectance is a flat surface's at normal incidence, and the colour is that of its mirror reflection in daylight. They and ε are means over polarisations. The film is free-standing and has that mean ε, and the sunlight is AM1.5G. The sphere is far smaller than the wavelength, and a value for a range is a mean over photon energy.", "These are the figures of the magnetic order that is given, and can change much with that order. The plasma energy and colour can be far off if the moments are false. Local fields would change ε most for light polarised perpendicular to its layers.", "The lowest plasmon is taken as the first energy at which ε₁ rises through zero with an ε₂ under 2, or under 5 if that zero is sharp. The strongest peak of energy loss can lie far higher. Over 8 eV ε₁ often grazes zero, so the plasmon can be many eV wide, and another zero could have counted. Its energy hasn't been tested against measurement.", "The remaining notes are on the crystal's structure and ground state.", "Without a U, r²SCAN+rVV10 can turn an insulating sulfide or selenide with moments into a metal, as r²SCAN did GaV₄S₈ in our tests, though most such metals had no gap in HSE06 either.", "r²SCAN+rVV10 can give a metal moments that are too large, or that the real one lacks, and can choose the wrong order.", "r²SCAN's large moments on Mn made several metals' volumes over 5% too large in our tests."], "structure": {"cell": {"a": 3.577, "c": 5.638}, "sites": [["Mn", "1a", 0, 0, 0], ["Se", "2d", "1/3", "2/3", 0.2456]], "relaxed_in": "r²SCAN+rVV10", "starting_structure": "a calculated one from the Open Quantum Materials Database"}, "values": {"unscreened_plasma_energy_of_free_electrons_eV": 2.82, "polarisation_of_plasmon_and_onset": "none, as they are those of the mean ε", "lowest_plasmon_eV": 20.23, "interband_onset_eV": null, "reflectance_percent": {"450 nm": 45, "550 nm": 45, "633 nm": 43, "650 nm": 43}, "permittivity_at_633_nm": {"ε1": 6.6, "ε2": 15}, "interband_ε2": {"0.5 eV": 14, "0.75 eV": 17, "1 eV": 17, "1.25 eV": 17, "1.5 eV": 14, "2 eV": 14, "3 eV": 11, "5 eV": 5.9}, "colour_CIELAB": {"L*": 73, "a*": -3, "b*": -1, "C*": 3}, "sunlight_absorbed_by_an_opaque_piece_percent": 55, "daylight_through_a_10_nm_film_percent": 29, "width_of_hyperbolic_range_eV": 0.0, "absorption_of_a_small_sphere_in_water_um2_per_um3": {"400 to 700 nm": 16, "700 to 1350 nm": 6.4}, "mean_interband_ε2_from_800_to_2500_nm": 16}, "ground_state": {"method": "r²SCAN+rVV10", "program": "dft", "energy_above_hull_meV_per_atom": 0, "magnetic_order": "ferromagnetic"}, "notes_on_the_results": {"notes": ["The free electrons' plasma energy is 2.82 eV (2.8 across c and 2.9 along c). The mean ε₁ first rises through zero at 0.55 eV, but with an ε₂ of 20 that is too damped to count as a plasmon. The lowest zero that is sharp, or has little loss, is the plasmon at 20.23 eV. By axis, the lowest plasmons are: 6.07 eV (a zero at 0.51 eV is too damped) across c and none under 8 eV (a zero at 0.66 eV is too damped) along c.", "Up to 8 eV, the mean ε₂ of the transitions between bands has local peaks of 18 at 1.1 eV and 16 at 2.4 eV. It is already over 1 at 0.3 eV, the lowest energy that is looked at, so no onset is given. A clear window, in which it stays under 1 just above the plasmon, is looked for only where the plasmon lies under 5 eV.", "At 633 nm, depending on the polarisation, it reflects 45% across c and 39% along c, a contrast of 6 points.", "The absorption of a small sphere of it in water has no strong, clear peak between 0.5 and 5 eV, but rises to 74 μm² per μm³ by 5 eV. The sphere's plasmon needs ε₁ near −3.5 and a small ε₂.", "From 2.84 eV to 4.79 eV, ε₁ is negative for one polarisation and positive for another, and that is the widest of several such stretches. But to count as hyperbolic it has to be larger in size than ε₂ in both, and no such range is 0.05 eV wide. Within that stretch it comes nearest at 4.32 eV, where ε is −1.3 + 6.5i across c and 2.5 + 7.5i along c."]}, "run_times": {"this_property": ["r²SCAN+rVV10 single point with independent-particle optics (3 atoms, 3,600 k-points, 51 bands, k·p interpolation between the k-points, spin-polarised): 46 s on 16 vCPUs (AMD EPYC)."]}}